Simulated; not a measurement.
{"formula": "K2CeBiSe4", "space_group": "P2/m", "property": "refractive index and optical absorption", "method": {"name": "r²SCAN+rVV10 by independent particles, moved to HSE06's gap, without excitons, local fields, phonons or spin–orbit coupling", "program": "dft", "known_error": "We have no test on magnets, and in our tests on 54 other crystals with direct gaps over 1.2 eV, it missed the refractive index measured below the gap by 3% on average."}, "notes": ["Spin–orbit coupling, which is left out, splits a partly filled f shell, and may change the gap and this spectrum markedly.", "The onsets share the error of HSE06's gap. We have no test on such magnets, and in our tests on 44 magnetic insulators of 3d metals HSE06 missed the measured gap by 0.7 eV on average.", "The remaining notes are on the crystal's structure and ground state.", "r²SCAN leaves the 4f electron of trivalent Ce at the Fermi level, which can make an insulator a metal. A partly filled 4f shell has several states in r²SCAN, and a calculation can end in one that is up to 0.1 eV per atom above the lowest.", "Beside the open 4f shell of trivalent Ce, Eu or Yb, the gap in r²SCAN+rVV10 usually opens at the 4f levels, and was 4 to 8 times too narrow in our tests on five oxides.", "r²SCAN+rVV10 can choose the wrong magnetic order, or give one to a crystal that really has none."], "caution": "Some of these results are doubtful; see the notes after them.", "values": {"refractive_index_at_long_wavelengths": 2.34, "electronic_permittivity": 5.47, "refractive_index_at_589_nm": 2.45, "refractive_index_at_589_nm_by_polarisation": {"nearly perpendicular to the ab plane": 2.31, "at 3° from a": 2.5, "along b": 2.54}, "birefringence_at_long_wavelengths": 0.178, "birefringence_at_589_nm": 0.221, "abbe_number": null, "onset_of_direct_absorption_at_1_per_μm_eV": 4.09, "onset_above_band_gap_eV": 1.62, "onset_of_direct_absorption_at_10_per_μm_eV": 4.53, "direct_absorption_at_589_nm_per_μm": 0, "efficiency_of_an_ideal_solar_cell_0.5_μm_thick_by_direct_absorption_percent": 3.9}, "structure": {"cell": {"a": 7.475, "b": 4.317, "c": 7.971, "beta": 108.2}, "sites": [["K", "1a", 0, 0, 0], ["K", "1e", 0.5, 0.5, 0], ["Ce", "1f", 0, 0.5, 0.5], ["Bi", "1g", 0.5, 0, 0.5], ["Se", "2m", 0.2403, 0, 0.7149], ["Se", "2n", 0.2635, 0.5, 0.2849]], "relaxed_in": "r²SCAN+rVV10", "starting_structure": "a calculated one from the Alexandria database"}, "ground_state": {"method": "r²SCAN+rVV10", "program": "dft", "energy_above_hull_meV_per_atom": 1, "magnetic_order": "antiferromagnetic", "kind_of_order_is_decided_in_this_method": false}, "notes_on_the_results": {"notes": ["Every transition is moved up by 1.80 eV, which makes the least direct gap 2.52 eV, as in HSE06. The band gap in HSE06 is 2.47 eV, and without phonons nothing is absorbed between the two.", "The transition across r²SCAN+rVV10's least direct gap is forbidden or nearly so: its Kane energy 2|p|²/m is under 0.01 eV. The first transition at that point whose mean Kane energy is 1 eV or more lies 2.05 eV higher.", "Direct absorption that is under 1 per μm, but can still matter in a thick piece, begins at the least direct gap of 2.52 eV.", "Some polarisation reaches 1 per μm at 2.83 eV, but from 2.88 to 3.50 eV none does, and only at 4.41 eV do they all. The first polarisation lies along b and the last at 14° from c, 90° apart. In between, the strongest absorption falls back to 0.49 per μm, at 3.03 eV.", "Up to 10 eV, the mean ε₂, smoothed by 0.1 eV, has peaks of 13 at 5.7 eV and 6.1 at 8.3 eV.", "The mean index rises by 0.0993 from 656 to 486 nm, for an Abbe number of 14.6, which doesn't count, since the crystal absorbs at or near those wavelengths.", "Sunlight (AM1.5G) offers 6.6 mA/cm² above the band gap of 2.47 eV, of which a film 500 nm thick on a mirror, with no reflection at its front, absorbs 2.0 by direct transitions. With only the radiative loss of a perfect absorber with that gap, a film's efficiency would be 3.9%. That is as uncertain as the absorption near the edge.", "The shift exceeds the gap that it corrects, so the strength of the absorption near the edge is uncertain. Where that absorption is strong, the index is uncertain too, even at long wavelengths. In a magnet one shift for all transitions is crude, and those within an ion's own shell, which colour many such crystals, are missing. With Bi, spin–orbit coupling could lower the edge by anything from almost nothing to about 1.2 eV, and no value from this spectrum is corrected for that. If p, d or f levels of Bi form a band edge, spin–orbit coupling mixes them, which can brighten a weak or forbidden transition, though not one that parity forbids, and can shrink the spread between polarisations. r²SCAN+rVV10 misplaces the f levels of Ce, so the transitions from or to them are unreliable.", "A weaker band lies below the main absorption, and the onset at 1 per μm may be either's.", "The remaining notes are on the crystal's structure and ground state.", "The magnetic order is undecided, since the states that were compared may fill their orbitals differently."]}, "run_times": {"this_property": ["HSE06 single point with band energies (16 atoms, 16 k-points, bands at 5 k-points, spin-polarised): 8.4 min on 16 vCPUs (AMD EPYC).", "r²SCAN+rVV10 single point with independent-particle optics, 2 runs (16 atoms, 84 k-points, spin-polarised): 86 s (1 k-point for the optics, 50 empty bands) and 15 min (110 empty bands, k·p interpolation between the k-points) on 16 vCPUs.", "Together these used 6.6 vCPU-hours."]}}